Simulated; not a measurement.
{"formula": "VSe", "space_group": "P6_3/mmc", "property": "relaxed structure and formation energy", "method": {"name": "r²SCAN", "program": "dft", "known_error": "On compounds other than oxides and halides in our tests, it missed measured formation enthalpies by 0.06 eV per atom and volumes by 1.6% on average. Its competing phases and elements may have used one too. Put on one zero, their energies agreed within 0.13 meV per atom in nine of ten, but about one magnetic run in fifty ended in another state."}, "notes": ["A learned potential took the relaxation's first steps, and DFT finished it. No distortion of lower symmetry was looked for, except any that an order of spins or orbitals brings, so the crystal may be unstable against one.", "The hull is built from a list of measured and predicted phases of these elements, in the same method. Most of those were relaxed by a learned potential and then loosely by DFT, which in a few left the potential's cell as it was.", "In our tests the cohesive energies of 22 transition metals missed by 0.4 eV per atom on average, and a compound carries its elements' errors in proportion.", "The formation energy is relative to bcc V and trigonal Se.", "A non-collinear magnetic order, of which none was calculated, may be lower.", "Its gap is called direct or indirect in the zone of the magnetic cell, which is 4 times as large as the crystal's primitive cell and folds its bands.", "r²SCAN can choose the wrong magnetic order, or give one to a crystal that really has none."], "caution": "Some of these results are doubtful; see the notes after them.", "values": {"formation_energy_eV_per_atom": -1.059, "energy_above_hull_meV_per_atom": 0, "cohesive_energy_eV_per_atom": 4.66, "band_gap_eV": 1.32, "gap_is_direct": false, "least_direct_gap_eV": 1.45, "density_g_per_cm3": 5.86, "volume_Å3_per_atom": 18.42, "magnetic_order": "antiferromagnetic", "kind_of_order_is_decided_in_this_method": true, "net_moment_μB_per_formula_unit": 0.0, "dimensions_of_bonding": 3, "is_polar": false, "nearest_neighbours_Å": {"V–Se": 2.64}, "neighbours": {"V": "6 Se at 2.64 Å and 2 V at 3.02 Å [VSe₆ octahedron]", "Se": "6 V at 2.64 Å"}, "lowest_mixture_of_other_formulas": [{"formula": "V5Se4", "space_group": "I4/m", "share_of_atoms": 0.562, "formation_energy_eV_per_atom": -0.872, "structure_is_from": "the Materials Project"}, {"formula": "V3Se4", "space_group": "C2/m", "share_of_atoms": 0.438, "formation_energy_eV_per_atom": -1.047, "structure_is_from": "the Materials Project"}], "energy_above_that_mixture_meV_per_atom": -111}, "measured": ["Measured at an unlisted temperature: a = 3.582 Å and c = 5.992 Å (Hoschek and Klemm, Zeitschrift für anorganische und allgemeine Chemie 242, 49, 1939; COD 1538290). Cells that old were often given in kX units, and so may be 0.2% too short. The relaxed volume is 10.6% larger.", "Measured: volume 16.59 Å³/atom (diffraction)."], "structure": {"cell": {"a": 3.75, "c": 6.049}, "sites": [["V", "2a", 0, 0, 0], ["Se", "2c", "1/3", "2/3", 0.25]], "relaxed_in": "r²SCAN", "before_relaxation": {"source": "a measured one from the Crystallography Open Database", "space_group": "P6_3/mmc", "cell": {"a": 3.582, "c": 5.992}, "sites": [["V", "2a", 0, 0, 0], ["Se", "2c", "1/3", "2/3", 0.25]]}}, "notes_on_the_results": {"notes": ["Its volume ends 11% larger than in the measured structure from which it began, which is beyond the usual error.", "Through its 6 Se, V shares faces with 2 V, edges with 6 V, and corners with 12 V (V–Se–V 132°).", "Another structure of this formula, one built by analogy with a form of MnSe, in space group R-3m, lies 115 meV per atom above the crystal.", "The relaxed crystal is itself among the listed phases, one from the Materials Project, and the Materials Project or the COD lists a sample in its space group.", "In its magnetic order, a distortion strains the crystal by up to 0.9% and shifts atoms by up to 0.08 Å, which is averaged out in the structure that is given.", "Without a U, the gap in r²SCAN of a compound with moments on an open d shell can be several times too narrow."]}, "run_times": {"relaxation_and_ground_state": ["r²SCAN single point, 12 runs: from 3 s (4 atoms, 144 k-points, spin-polarised) to 17 s (8 atoms, 432 k-points, spin-polarised) on 4 vCPUs (AMD EPYC), summing to 2.2 min.", "r²SCAN single point, 4 runs (spin-polarised): from 10 s (8 atoms, 576 k-points, light settings) to 18 s (16 atoms, 216 k-points) on 16 vCPUs, summing to 61 s.", "r²SCAN relaxation, 6 runs (spin-polarised): from 5 s (4 atoms, 144 k-points, 6 steps) to 50 s (16 atoms, 36 k-points, 6 steps) on 4 vCPUs, summing to 2.0 min.", "r²SCAN single point with band energies (16 atoms, 216 k-points, bands at 74 k-points, spin-polarised): 80 s on 16 vCPUs (Intel Xeon).", "r²SCAN single point with band energies, 2 runs (16 atoms, 216 k-points, spin-polarised): 58 s (bands at 33 k-points) and 88 s (bands at 10 k-points) on 4 vCPUs (Intel Xeon).", "Together these used 64 vCPU-minutes."]}}